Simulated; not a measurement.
{"formula": "C17H10FN3O2", "space_group": "P-1", "property": "band gap", "method": {"name": "HSE06, without phonons or spin–orbit coupling, but for the values that name the coupling", "program": "dft", "known_error": ""}, "notes": ["Coordinates of k are in the reciprocal axes of the conventional cell."], "structure": {"cell": {"a": 5.642, "b": 7.274, "c": 15.568, "alpha": 80.45, "beta": 90, "gamma": 85.94}, "sites": [["C", "2i", 0.0123, 0.0434, 0.1146], ["C", "2i", 0.0069, 0.8533, 0.3537], ["C", "2i", 0.0226, 0.437, 0.2415], ["C", "2i", 0.0282, 0.6763, 0.581], ["C", "2i", 0.0568, 0.4913, 0.1529], ["C", "2i", 0.0833, 0.953, 0.197], ["C", "2i", 0.0697, 0.0494, 0.7322], ["C", "2i", 0.1056, 0.1552, 0.5673], ["C", "2i", 0.1268, 0.4066, 0.8968], ["C", "2i", 0.189, 0.2683, 0.377], ["C", "2i", 0.189, 0.5134, 0.7183], ["C", "2i", 0.2096, 0.5717, 0.6271], ["C", "2i", 0.214, 0.8691, 0.8957], ["C", "2i", 0.2966, 0.958, 0.7453], ["C", "2i", 0.3404, 0.3565, 0.8584], ["C", "2i", 0.3695, 0.8672, 0.8274], ["C", "2i", 0.3706, 0.4077, 0.7699], ["H", "2i", 0.1298, 0.0459, 0.0594], ["H", "2i", 0.102, 0.3644, 0.966], ["H", "2i", 0.2243, 0.4545, 0.124], ["H", "2i", 0.26, 0.8846, 0.207], ["H", "2i", 0.2727, 0.0955, 0.5476], ["H", "2i", 0.3702, 0.5326, 0.5943], ["H", "2i", 0.4177, 0.9563, 0.6913], ["H", "2i", 0.4807, 0.2752, 0.8981], ["H", "2i", 0.4558, 0.2043, 0.1621], ["H", "2i", 0.4683, 0.6327, 0.2623], ["O", "2i", 0.202, 0.3321, 0.2891], ["O", "2i", 0.3585, 0.1721, 0.4113], ["N", "2i", 0.0461, 0.7342, 0.4903], ["N", "2i", 0.2174, 0.7477, 0.367], ["N", "2i", 0.2424, 0.6755, 0.4487], ["F", "2i", 0.2858, 0.7791, 0.9759]], "relaxed_in": "r²SCAN+rVV10", "starting_structure": "a measured one from the Crystallography Open Database"}, "values": {"band_gap_eV": 3.1, "gap_type": "direct", "valence_top_at": "zone-boundary point k = (0.5, 0, 0)", "conduction_bottom_at": "zone-boundary point k = (0.5, 0, 0)", "least_direct_gap_eV": 3.1, "band_gap_with_spin_orbit_eV": 3.1}, "ground_state": {"method": "r²SCAN+rVV10", "program": "dft", "energy_above_hull_meV_per_atom": 315, "band_gap_eV": 2.43, "magnetic_order": "none"}, "notes_on_the_results": {"notes": ["The conduction bands are as low at a point near k = (0.49, 0.18, 0.32), to within 0.01 eV.", "Spin–orbit coupling doesn't change the gap in r²SCAN on this structure, and so is taken not to change HSE06's.", "The remaining notes are on the crystal's structure and ground state.", "Its volume ends 7% smaller than in the measured structure from which it began. The calculation leaves out thermal and zero-point expansion."]}, "run_times": {"this_property": ["HSE06 single point with band energies (66 atoms, 18 k-points, bands at 7 k-points): 83 s on 32 vCPUs (Intel Xeon).", "r²SCAN single point, 2 runs (66 atoms): 6 s (18 k-points) and 19 s (70 k-points) on 16 vCPUs (AMD EPYC).", "r²SCAN single point with band energies, 2 runs (66 atoms, 18 k-points): 10 s (bands at 22 k-points) and 28 s (bands at 72 k-points) on 16 vCPUs (AMD EPYC).", "r²SCAN+SOC single point with band energies (66 atoms, 18 k-points, with a search for the band edges over many further k-points): 38 s on 16 vCPUs (AMD EPYC).", "Together these used 71 vCPU-minutes.", "Of these, the runs added for a study of the band edges with spin–orbit coupling (methods run: r²SCAN, r²SCAN+SOC) used 27 vCPU-minutes.", "A calculation may also rest on runs that weren't added for it."]}}